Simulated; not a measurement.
{"material": "amorphous Si₂₀As₉Te₇₁", "family": "selector and phase-change alloys", "design": {"base": "Te", "second": "Si", "second_percent": 20, "third": "As", "third_percent": 9, "fourth": null, "fourth_percent": 0}, "nominal_atomic_percent": {"As": 9.0, "Si": 20.0, "Te": 71.0}, "method": "One cell of this glass, which learned potentials quenched from the melt and DFT then relaxed. One cell's values scatter about the glass's. The melts were cooled under a load, which was chosen to bring six trial glasses near their measured densities. So fast a quench leaves more disorder than a real glass has, and the composition may really crystallise or unmix. VASP then calculated the cells in r²SCAN+rVV10 at one k-point, without spin. A cell counts as relaxed if no force is over 0.15 eV/Å. A learned potential proposes how the ions follow a strain or a field, and directions in which it slides are pinned. That can leave one cell's modulus a fifth too high. The moduli are Voigt's averages, an upper bound. Neighbours are counted within 0.4 Å of the sum of their covalent radii but not across four-membered rings, and their means are over the atoms. The mean bond length averages each kind of bond's median. The formation energy is from the elements' crystals and molecules, whose runs had their own cutoff and k-meshes, with no correction. The electrons' responses are plain r²SCAN's. The spectrum is of independent electrons on a finer mesh, with the empty bands raised by HSE06's shift. Tauc's line is fitted where α is 100,000 to 400,000 per cm. The index is at 1550 nm, from that spectrum alone. The index leaves out the defects' absorption, below the Tauc gap or under 0.25 eV in r²SCAN. A nearly gapless cell's index can be a fifth from the others'.", "check_against_measurements": {"summary": "Against measurements on chalcogenide films and glasses, this method's mean error, and its root-mean-square error in a change, were: density 3% low and 4% (32 cases, and 1 with no value); Young's modulus 14% low and 20% (32 cases); index 7% high and 11% (18 cases); dielectric constant κ 4% high and 24% (8 cases, and 2 with no value); Tauc gap 22% low and 29% (27 cases). Over amorphous materials of all sorts, they were 1% high and 2% for 50 bond lengths, and 1% high and 13% for 53 coordination numbers. Between like materials the Tauc gap did no better than predicting no change. There were too few cases to judge dielectric constant κ. No formation energy or thermal conductivity was compared.", "properties": {"density": {"bar": "met", "least_change_taken_as_resolved": "10%"}, "Young's modulus": {"bar": "missed, with an error in a change of 20%, against a bar of 13% and 44% for predicting no change", "least_change_taken_as_resolved": "22%"}, "refractive index": {"bar": "missed, with an error in a change of 11%, against a bar of 3.5% and 22% for predicting no change", "least_change_taken_as_resolved": "13%"}, "mean bond length": {"bar": "missed, with an error in a change of 2.7% among films, against a bar of 2% and 22% for predicting no change", "least_change_taken_as_resolved": "4%"}, "mean coordination number": {"bar": "missed, with an error in a change of 13% (15% among films), against a bar of 10% and 69% for predicting no change", "least_change_taken_as_resolved": "17%"}}, "failed": {"Tauc gap, between like materials": "an error in a change of 29%, against a bar of 9% and 24% for predicting no change"}}, "atoms_in_the_cell": {"As": 10, "Si": 20, "Te": 72}, "density_g_per_cm3": 4.878, "youngs_modulus_gpa": 14.658, "mean_coordination": 2.549, "mean_bond_length_angstrom": 2.613, "formation_energy_ev_per_atom": 0.056, "bulk_modulus_gpa": 13.553, "shear_modulus_gpa": 5.554, "failures": [], "structure_from_the_learned_potential": {"cubic_cell_side_angstrom": 15.208, "positions_angstrom": {"As": [[11.475, 1.177, 12.77], [1.178, 5.575, 5.699], [1.715, 9.955, 0.239], [9.951, 3.911, 14.473], [11.408, 13.225, 5.289], [9.536, 10.464, 2.633], [6.442, 10.577, 15.192], [1.833, 14.634, 8.411], [12.723, 4.939, 4.072], [8.698, 0.387, 9.951]], "Si": [[2.726, 13.876, 6.351], [14.534, 5.762, 7.231], [14.84, 1.354, 14.061], [5.792, 14.249, 0.212], [8.592, 10.874, 12.561], [6.569, 11.828, 11.793], [15.106, 11.888, 4.724], [15.081, 5.259, 3.722], [8.306, 11.727, 0.945], [3.573, 6.832, 9.842], [6.168, 8.945, 1.713], [0.649, 4.357, 0.737], [14.719, 9.878, 14.468], [3.134, 1.782, 14.509], [5.334, 13.992, 8.717], [5.451, 7.279, 6.634], [10.423, 4.012, 1.613], [4.238, 7.518, 4.602], [11.142, 1.386, 8.223], [13.319, 11.447, 2.304]], "Te": [[7.582, 2.261, 4.491], [8.406, 4.522, 3.049], [4.624, 5.595, 2.963], [12.451, 2.416, 6.361], [12.249, 9.328, 11.617], [14.603, 7.641, 13.313], [12.842, 0.02, 9.526], [13.551, 9.432, 7.519], [7.629, 13.963, 1.94], [11.309, 7.149, 13.214], [7.577, 5.001, 14.639], [5.3, 9.465, 7.876], [12.183, 5.144, 11.533], [4.906, 9.815, 3.714], [9.971, 10.495, 10.489], [5.249, 13.83, 6.208], [12.514, 10.032, 0.412], [8.036, 8.842, 13.875], [0.864, 10.42, 10.864], [4.116, 12.765, 1.304], [10.603, 10.82, 6.239], [11.794, 6.135, 1.907], [2.194, 12.321, 14.372], [13.806, 3.639, 14.6], [4.739, 5.349, 8.139], [7.124, 4.622, 11.931], [8.366, 11.493, 4.783], [9.796, 2.775, 9.835], [8.821, 8.537, 7.905], [1.786, 8.021, 4.945], [3.316, 12.958, 9.781], [4.761, 7.22, 0.6], [4.82, 3.099, 5.077], [13.879, 13.576, 6.119], [13.835, 11.343, 9.451], [3.973, 1.037, 3.443], [1.651, 0.213, 4.693], [10.863, 14.297, 11.239], [7.278, 12.529, 9.431], [11.567, 13.222, 2.661], [13.002, 14.86, 14.34], [3.122, 0.584, 12.307], [14.368, 3.501, 8.326], [10.416, 1.184, 4.365], [9.269, 1.385, 14.134], [2.732, 4.279, 14.485], [5.334, 7.611, 11.614], [7.833, 6.903, 5.932], [0.356, 12.594, 2.318], [12.427, 6.629, 6.105], [1.641, 5.551, 10.76], [4.508, 10.352, 11.881], [14.723, 11.867, 12.869], [6.178, 14.122, 12.895], [8.454, 8.082, 2.285], [5.472, 1.573, 0.265], [8.268, 6.77, 10.389], [0.652, 3.042, 2.864], [2.644, 8.775, 8.521], [10.828, 6.161, 9.343], [9.757, 12.448, 14.164], [0.619, 1.607, 11.737], [13.721, 9.856, 4.196], [1.316, 0.571, 0.56], [14.963, 7.324, 9.205], [2.026, 11.454, 6.003], [5.591, 1.205, 9.378], [3.011, 1.774, 8.378], [2.159, 8.242, 13.422], [0.452, 6.679, 1.702], [9.372, 14.95, 7.484], [11.858, 2.025, 2.174]]}}, "structure_relaxed_by_dft": {"cubic_cell_side_angstrom": 15.288, "positions_angstrom": {"As": [[11.499, 1.185, 13.017], [1.324, 5.659, 5.639], [1.646, 10.012, 0.187], [9.985, 3.861, 14.708], [11.272, 13.094, 5.329], [9.589, 10.449, 2.553], [6.505, 10.698, 15.189], [1.809, 14.848, 8.454], [12.928, 4.843, 4.152], [8.831, 0.261, 10.103]], "Si": [[2.671, 14.03, 6.388], [14.828, 5.7, 7.252], [14.943, 1.355, 14.147], [5.831, 14.301, 0.182], [8.689, 11.026, 12.582], [6.658, 11.983, 11.817], [15.092, 12.055, 4.84], [15.247, 5.296, 3.709], [8.36, 11.797, 0.92], [3.626, 7.056, 9.811], [6.178, 9.027, 1.589], [0.621, 4.39, 0.672], [14.735, 9.94, 14.5], [3.191, 1.771, 14.592], [5.322, 14.099, 8.747], [5.427, 7.516, 6.521], [10.356, 3.854, 1.823], [4.277, 7.631, 4.451], [11.346, 1.312, 8.349], [13.361, 11.484, 2.337]], "Te": [[7.481, 2.29, 4.761], [8.72, 4.507, 3.626], [4.706, 5.698, 2.811], [12.646, 2.302, 6.445], [12.349, 9.324, 11.581], [14.661, 7.693, 13.333], [13.046, 0.09, 9.831], [13.614, 9.295, 7.537], [7.647, 14.012, 1.938], [11.346, 7.32, 13.324], [7.675, 5.12, 14.664], [5.061, 9.716, 7.693], [12.093, 5.119, 11.797], [4.917, 9.942, 3.571], [10.085, 10.67, 10.507], [5.195, 14.03, 6.226], [12.564, 10.026, 0.468], [8.129, 8.979, 13.901], [0.866, 10.508, 10.88], [4.106, 12.842, 1.221], [10.724, 10.536, 6.095], [11.829, 5.954, 2.057], [2.061, 12.427, 14.477], [13.863, 3.625, 14.637], [4.746, 5.587, 8.048], [7.198, 4.711, 11.992], [8.416, 11.344, 4.748], [9.843, 2.683, 9.853], [8.777, 8.802, 8.116], [1.823, 8.127, 4.871], [3.24, 13.163, 9.829], [4.755, 7.327, 0.453], [4.751, 3.128, 4.918], [13.729, 13.661, 6.201], [13.892, 11.313, 9.392], [3.878, 1.005, 3.328], [1.596, 0.262, 4.712], [11.002, 14.403, 11.434], [7.216, 12.526, 9.382], [11.479, 13.138, 2.68], [13.081, 14.969, 14.548], [3.173, 0.508, 12.419], [14.917, 3.351, 8.151], [10.452, 1.134, 4.742], [9.218, 1.394, 14.216], [2.767, 4.262, 14.568], [5.423, 7.9, 11.497], [7.901, 7.226, 6.042], [0.238, 12.782, 2.42], [12.601, 6.472, 6.223], [1.801, 5.65, 10.834], [4.547, 10.555, 11.991], [14.725, 11.924, 12.881], [6.27, 14.259, 12.931], [8.421, 8.079, 2.232], [5.518, 1.548, 0.324], [8.459, 6.735, 10.327], [0.565, 3.037, 2.777], [2.467, 8.884, 8.479], [10.993, 5.892, 9.407], [9.847, 12.559, 14.25], [0.705, 1.623, 11.855], [13.831, 9.93, 4.272], [1.333, 0.602, 0.6], [15.099, 7.205, 9.318], [1.952, 11.608, 6.068], [5.673, 1.213, 9.416], [3.084, 1.872, 8.49], [2.125, 8.365, 13.371], [0.502, 6.716, 1.678], [9.658, 14.774, 7.743], [11.598, 1.698, 2.306]]}}, "run_times": ["melt and quench on a learned NEP in LAMMPS, and an anneal on PET-MAD-S 1.6, 6 runs (98 to 102 atoms): 982 to 1,037 s each on 4 vCPUs (AMD EPYC).", "r²SCAN+rVV10 relaxation in VASP, 6 runs (98 to 102 atoms): 871 to 1,748 s each on 16 vCPUs (AMD EPYC, Intel Xeon).", "r²SCAN response to a field in VASP, with no result, 3 runs: 92 to 9,125 s each on 16 vCPUs (AMD EPYC).", "r²SCAN+rVV10 elastic constants in VASP, 6 runs (98 to 102 atoms): 1,036 to 1,328 s each on 16 vCPUs (AMD EPYC, Intel Xeon).", "HSE06 levels in VASP, 4 runs (98 to 102 atoms): 173 to 247 s each on 16 vCPUs (AMD EPYC).", "r²SCAN optical spectrum in VASP, 4 runs (98 to 102 atoms): 459 to 802 s each on 16 vCPUs (AMD EPYC, Intel Xeon).", "r²SCAN response to a field in VASP (102 atoms): 4,914 s on 16 vCPUs (AMD EPYC)."]}